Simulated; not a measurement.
{"formula": "LuAuSi", "space_group": "P-6m2", "property": "Seebeck coefficient against doping and temperature", "of": {"carriers": "electrons"}, "method": {"name": "Boltzmann equation at a constant relaxation time, on HSE06's bands with spin–orbit coupling, as our own script fitted them to its levels and r²SCAN's", "program": "The DFT code and BoltzTraP2 26.3.1", "known_error": "In our tests on five undoped semimetals at 300 K, it had the wrong sign in two, and missed the measured coefficients by 8 to 79 μV/K, while it gave another, Fe₂VAl, a false gap of about 1 eV. In later tests with the DFT code on ScAs and WSi₂, whose bands overlap by over 1 eV, it had the right signs, and missed their small coefficients by up to 7 μV/K. Our only test on a doped crystal whose bands overlap by over 0.1 eV in r²SCAN was Cu₃SbSe₄, which is really a semiconductor, and there it missed measured coefficients by up to 370 μV/K."}, "notes": ["Each mass is that of one parabolic band with as many electrons and the same conductivity or Seebeck coefficient. Those are of the electrons alone, and count the undoped crystal's own among them.", "The values without an axis are for grains of all orientations side by side.", "While one sign of carrier conducts, the coefficient depends on how the relaxation time changes with energy, and not on its length. The second set of values has scattering in proportion to the density of states, which in doped crystals missed measurements by more, nearly always falling short, and sometimes had the wrong sign. Among undoped semimetals it had the measured sign in CoSi, NbP, NbAs, TaAs and ScAs, but on r²SCAN's bands not in Fe₂VAl.", "Doping only moves the Fermi level in the static crystal's bands, which is crude at 10²¹ per cm³. Phonon drag and polarons are left out, and whether the crystal can be so doped or so heated isn't calculated."], "caution": "Some of these results are doubtful; see the notes after them.", "values": {"net_doping_per_cm3": [1e+18, 1e+19, 1e+20, 1e+21], "seebeck_coefficient_microvolt_per_K": {"300 K": [-9, -9, -11, -17], "600 K": [-15, -16, -18, -31], "900 K": [-21, -21, -23, -38]}, "seebeck_coefficient_with_scattering_by_density_of_states_microvolt_per_K": {"300 K": [52, 52, 51, 23], "600 K": [66, 67, 70, 64], "900 K": [62, 63, 67, 82]}, "seebeck_coefficient_by_axis_microvolt_per_K": {"a": {"300 K": [0, 0, -1, -6], "600 K": [0, 0, -1, -12], "900 K": [-2, -2, -3, -14]}, "c": {"300 K": [-39, -39, -41, -37], "600 K": [-66, -66, -69, -67], "900 K": [-84, -84, -87, -87]}}, "conductivity_over_relaxation_time_1e18_per_ohm_m_s": {"300 K": [85, 85, 87, 110], "600 K": [87, 87, 88, 110], "900 K": [89, 89, 90, 110]}, "conductivity_over_relaxation_time_by_axis_1e18_per_ohm_m_s": {"a": {"300 K": [98, 98, 98, 100], "600 K": [100, 100, 100, 100], "900 K": [100, 100, 100, 110]}, "c": {"300 K": [59, 59, 64, 110], "600 K": [60, 61, 65, 110], "900 K": [62, 62, 66, 100]}}, "undoped_seebeck_coefficient_microvolt_per_K": {"300 K": -9, "600 K": -15, "900 K": -21}, "undoped_seebeck_coefficient_with_scattering_by_density_of_states_microvolt_per_K": {"300 K": 52, "600 K": 66, "900 K": 62}, "undoped_seebeck_coefficient_by_axis_microvolt_per_K": {"a": {"300 K": 0, "600 K": 0, "900 K": -2}, "c": {"300 K": -39, "600 K": -66, "900 K": -84}}, "undoped_conductivity_over_relaxation_time_1e18_per_ohm_m_s": {"300 K": 85, "600 K": 87, "900 K": 89}, "undoped_conductivity_over_relaxation_time_by_axis_1e18_per_ohm_m_s": {"a": {"300 K": 98, "600 K": 100, "900 K": 100}, "c": {"300 K": 59, "600 K": 60, "900 K": 62}}, "undoped_carriers_of_each_sign_per_cm3": {"300 K": 4.3e+20, "600 K": 4.6e+20, "900 K": 5.1e+20}, "fermi_level_above_the_conduction_band_bottom_eV": {"300 K": [0.31, 0.31, 0.33, 0.43], "600 K": [0.29, 0.29, 0.3, 0.41], "900 K": [0.26, 0.26, 0.27, 0.39]}, "conductivity_mass_in_electron_masses": {"300 K": [0.55, 0.55, 0.56, 0.69], "600 K": [0.59, 0.59, 0.6, 0.73], "900 K": [0.65, 0.65, 0.67, 0.78]}, "seebeck_mass_in_electron_masses": {"300 K": [1.3, 1.3, 1.4, 1.8], "600 K": [1.3, 1.3, 1.4, 1.8], "900 K": [1.4, 1.4, 1.5, 1.8]}, "highest_power_factor_over_relaxation_time_1e10_W_per_m_K2_s": {"300 K": 3.1, "600 K": 9.9, "900 K": 15}, "doping_at_that_power_factor_per_cm3": {"300 K": 1e+21, "600 K": 1e+21, "900 K": 1e+21}, "seebeck_coefficient_at_that_power_factor_microvolt_per_K": {"300 K": -17, "600 K": -31, "900 K": -38}, "overlap_of_these_bands_eV": 1.4}, "structure": {"cell": {"a": 4.282, "c": 7.175}, "sites": [["Lu", "1a", 0, 0, 0], ["Lu", "1b", 0, 0, 0.5], ["Au", "2h", "1/3", "2/3", 0.2181], ["Si", "2i", "2/3", "1/3", 0.2882]], "relaxed_in": "r²SCAN", "starting_structure": "a measured one from the Crystallography Open Database"}, "ground_state": {"method": "r²SCAN", "program": "dft", "energy_above_hull_meV_per_atom": 0, "magnetic_order": "none"}, "notes_on_the_results": {"notes": ["The bands are r²SCAN's, corrected by a fit to HSE06's own levels at 50 k-points. Near the edges the fit misses a point that is left out of it by about 11 meV, on average.", "The bands have an overlap of 1.40 eV, against an overlap of 1.25 eV in r²SCAN with spin–orbit coupling. A narrow gap or an overlap can change much with the method, and these results with it. HSE06 was made self-consistent on a thin k-mesh, which can widen a narrow gap by about 0.05 eV.", "Within 0.3 eV of their bottom, the conduction bands have minima at H (2 valleys, in one spin–orbit branch), at H (2 valleys, in one spin–orbit branch, 0.07 eV higher) and at a point near k = (0.5, 0, 0.28) (6 valleys, in one spin–orbit branch, 0.27 eV higher). Here k is in the reciprocal axes of the conventional cell. Valleys with a barrier of under 15 meV between them count as one. Where the coupling parts the spins, a valley that is named for a point may lie beside it.", "BoltzTraP2 interpolated the bands from 747 k-points that symmetry leaves distinct, and misses further points in and around the overlap by about 4 meV.", "If the real crystal has a gap, even HSE06 may leave it too narrow or closed, since the structure was relaxed without one, which can move the bonds that set it.", "The undoped crystal's own electrons and holes change the coefficient by 10 μV/K or more up to 10²¹ per cm³ at 300 K, up to 10²¹ at 600 K and up to 10²¹ at 900 K, and the second set's often at heavier doping and lower temperature too. Those values hang on the overlap, and on giving electrons and holes the same relaxation time.", "The undoped values hang on the overlap, and the coefficient above all on the assumption that electrons and holes have the same relaxation time. At 300, 600 and 900 K the two sets disagree even in its sign, so the bands alone don't settle it.", "The highest power factor is sought among the dopings of 10¹⁷ to 10²¹ per cm³ that give the coefficient the carriers' own sign, and leave the Fermi level within 0.5 eV of the overlap. At 300, 600 and 900 K it is still rising at one of those limits. At 300, 600 and 900 K its coefficient is under 100 μV/K in size, so the carriers' own conduction of heat would leave a poor thermoelectric."]}, "run_times": {"this_property": ["r²SCAN+SOC single point with band energies, 10 runs (6 atoms, 600 k-points): from 15 s (bands at 8 k-points) to 65 s (bands at 122 k-points) on 16 vCPUs (Intel Xeon), summing to 5.8 min.", "Gaussian-process model of a hybrid's correction to the bands, 4 runs: 1 to 2 s each on 4 vCPUs (AMD EPYC), summing to 7 s.", "HSE06+SOC single point with band energies, 3 runs (6 atoms, 48 k-points, light settings): from 1.8 min to 3.5 min (both of those: bands at 12 k-points) on 16 vCPUs (Intel Xeon), summing to 8.0 min.", "BoltzTraP2, band interpolation and Boltzmann transport (6 atoms, 20 bands, 747 irreducible k-points): 79 s on 4 vCPUs (AMD EPYC).", "BoltzTraP2, band interpolation and search for valleys (6 atoms, 20 bands, 747 irreducible k-points): 56 s on 4 vCPUs (AMD EPYC).", "Together these used 3.8 vCPU-hours."]}}